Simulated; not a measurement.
{"formula": "LaPdCu", "space_group": "P-6m2", "property": "electric field gradients and quadrupole couplings", "method": {"name": "r²SCAN", "program": "our DFT code", "known_error": "In our tests on 74 crystals, 83 quadrupole couplings of various elements lay typically 10% from the measured ones, and within 25% four times in five, though small ones can be far off."}, "notes": ["The gradients are for atoms at rest. Vzz is the tensor's principal value of largest size. A coupling is the size of eQVzz/h, for the isotope's tabulated quadrupole moment Q (Stone, IAEA, INDC(NDS)-0833, 2021).", "The gradient at Pd is what is left of large parts that cancel. In our repeats of gradients over 0.3 × 10²¹ V/m² that passed our other checks, our DFT code's and VASP's sizes differed by over a quarter at 3 of 36 sites of Pd and 12 of 55 of Pt."], "caution": "Some of these results are doubtful; see the notes after them.", "structure": {"cell": {"a": 4.389, "c": 3.887}, "sites": [["La", "1a", 0, 0, 0], ["Pd", "1d", "1/3", "2/3", 0.5], ["Cu", "1f", "2/3", "1/3", 0.5]], "relaxed_in": "r²SCAN", "starting_structure": "a calculated one from the Alexandria database"}, "values": {"sites": {"La": {"Vzz_1e21_V_per_m2": null}, "Pd": {"Vzz_1e21_V_per_m2": 8.12, "asymmetry": 0.0, "isotope": "105Pd", "quadrupole_coupling_size_MHz": 130, "highest_NQR_line_MHz": 38.9}, "Cu": {"Vzz_1e21_V_per_m2": 6.18, "asymmetry": 0.0, "Vzz_axis": "along c", "isotope": "63Cu", "quadrupole_coupling_size_MHz": 32.9, "highest_NQR_line_MHz": 16.4}}}, "ground_state": {"method": "r²SCAN", "program": "our DFT code", "energy_above_hull_meV_per_atom": 23, "magnetic_order": "none"}, "notes_on_the_results": {"notes": ["In 10²¹ V/m², Vzz comes out as −0.07 (asymmetry 0.00) at La. That isn't given as a value, since it changes much with the k-points.", "By Löwdin's projections, Cu's d orbitals hold 9.74 electrons, and dxy + dx²−y² − (dxz + dyz)/2 − dz² is 0.00, with z along the axis of Vzz. These counts move charge from anions to cations, so they compare only between sites with like neighbours, and to about 0.03 electron. A positive imbalance makes Vzz more positive, but uneven p orbitals, which aren't counted, often outweigh it.", "At Pd, a coarser mesh of k-points may change the gradient by up to a quarter, or by 0.04 × 10²¹ V/m² where it is small.", "The remaining notes are on the crystal's structure and ground state.", "Learned potentials relaxed some other structures of this formula and put them higher, and DFT didn't calculate them, so one may still be lower."]}, "run_times": {"this_property": ["Our DFT code, r²SCAN single point with electric field gradients (3 atoms, 19,604 k-points): 24 s on 16 vCPUs (AMD EPYC).", "Our DFT code, r²SCAN single point with electric field gradients (3 atoms, 7,581 k-points): 36 s on 4 vCPUs (AMD EPYC).", "Our DFT code, r²SCAN single point (3 atoms, 3,825 k-points): 30 s on 4 vCPUs (AMD EPYC).", "Together these used 11 vCPU-minutes."]}}